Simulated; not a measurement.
{"formula": "CaS", "space_group": "Fm-3m", "property": "an insulator's onset of absorption, refractive index and limiting solar efficiency", "method": {"name": "an absorption spectrum, starting from the crystal as relaxed in r²SCAN", "program": "dft", "settings": {"gap": "G0W0", "wavelength": 589, "thickness": 500}, "run_in": "r²SCAN", "by_quantity": ["optical gap: r²SCAN with independent particles and G₀W₀'s gap, where absorption reaches 1 per μm; by direct transitions alone, 0.90 eV above the indirect gap", "band gap: G₀W₀ from r²SCAN", "birefringence: r²SCAN with independent particles and G₀W₀'s gap, at 589 nm; in size", "birefringence: r²SCAN with independent particles and G₀W₀'s gap, at long wavelengths; in size", "electronic permittivity: r²SCAN with independent particles and G₀W₀'s gap", "refractive index: r²SCAN with independent particles and G₀W₀'s gap, at 589 nm", "refractive index: r²SCAN with independent particles and G₀W₀'s gap, at long wavelengths"], "in_general": "Direct transitions are summed as independent particles, usually on r²SCAN's bands, and all are moved by one shift, to the chosen method's least direct gap. Excitons, local fields, phonons and spin–orbit coupling are left out. Abbe numbers are typically a quarter too high, and absorption near the edge is often only half the measured. The DFT code gives the shifted dielectric function and the gap's transitions, from few k-points, since it interpolates by k·p theory. Our own scripts work out the absorption, indices, Kane energy and a film's limiting efficiency under NREL's ASTM G173 spectrum.", "caveats": ["A shift to G₀W₀'s gap, with no excitons to draw the absorption back down, tends to make the index and its dispersion too low, most where the gap is wide."]}, "notes": ["A shift to G₀W₀'s gap, with no excitons to draw the absorption back down, tends to make the index and its dispersion too low, most where the gap is wide. Our tests of the index and the Abbe number were with HSE06's gap."], "values": {"photon_energy_at_which_absorption_reaches_1_per_μm_in_eV": "5.35 (by direct transitions alone, 0.90 eV above the indirect gap)", "height_of_the_onset_of_absorption_above_the_band_gap_in_eV": 0.9, "Kane_energy_of_the_transition_across_the_least_direct_gap_in_eV": 4.82, "spread_of_the_onset_of_absorption_between_polarisations_in_eV": 0, "absorption_coefficient_at_589_nm_in_per_μm": 0, "limiting_solar_efficiency_of_a_film_500_nm_thick_in_%": 0, "refractive_index_at_589_nm": 2.07, "refractive_index_at_589_nm_if_that_lies_below_the_direct_gap": 2.07, "long-wave_refractive_index_by_independent_particles": 2.02, "electronic_permittivity_by_independent_particles": 4.09, "birefringence_at_589_nm": 0, "birefringence_at_589_nm_if_that_lies_below_the_direct_gap": 0, "long-wave_birefringence_by_independent_particles": 0, "Abbe_number": 29.5, "band_gap_by_G₀W₀_to_which_the_spectrum_is_moved_in_eV": 4.45}, "structure": {"cell": {"a": 5.696}, "sites": [["Ca", "4a", 0, 0, 0], ["S", "4b", 0.5, 0.5, 0.5]], "relaxed_in": "r²SCAN", "starting_structure": "a measured one from the Crystallography Open Database"}, "notes_on_the_results": {"notes": ["Optical spectrum by independent particles, in the DFT code with r²SCAN, without excitons, local fields, phonons or spin–orbit coupling. Every transition is moved up by 1.73 eV, which makes the least direct gap the same as in G₀W₀ from r²SCAN, 5.35 eV. The band gap in G₀W₀ from r²SCAN is 4.45 eV, and without phonons nothing is absorbed between the two.", "The transition across r²SCAN's least direct gap, at X, is allowed: its Kane energy 2|p|²/m is 4.82 eV, as a mean over polarisations. That is summed over the 2 transitions within about 0.03 eV of the lowest.", "Averaged over polarisations, absorption reaches 1 per μm (10⁴ cm⁻¹) at 5.35 eV, which is 0.90 eV above the band gap of 4.45 eV, and 10 per μm at 5.41 eV. At 589 nm (2.10 eV) there is none.", "Up to 12 eV, the mean ε₂ has a peak of 7.4 at 8.5 eV.", "With the ions held, the mean permittivity is 4.09 in the static limit, for a long-wave index of 2.02. At 589 nm the refractive index is 2.07. The index rises by 0.0363 from 656 to 486 nm, for an Abbe number of 29.5.", "So wide a gap takes little sunlight: a film 500 nm thick would have a limiting efficiency of 0.0%."]}, "run_times": {"this_calculation": ["G₀W₀@r²SCAN quasiparticle energies with their ground state, 6 runs (2 atoms): from 4 s (2×2×2 k-mesh, 113 bands, 100 eV screening cutoff) to 3.8 min (2×2×2 k-mesh, 1,550 bands, 600 eV screening cutoff) on 4 vCPUs (Intel Xeon), summing to 5.7 min.", "r²SCAN single point with band energies (2 atoms, 6×6×6 k-mesh, bands at 9 k-points): 3 s on 4 vCPUs (Intel Xeon).", "r²SCAN single point with independent-particle optics, 2 runs (2 atoms, 7×7×7 k-mesh): 3 s (1 k-point for the optics, 11 empty bands) and 9 s (15 empty bands) on 4 vCPUs (Intel Xeon).", "Together these used 24 vCPU-minutes."]}}